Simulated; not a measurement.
{"formula": "PdCu5Ge2", "space_group": "Pbam", "property": "relaxed structure and formation energy", "method": {"name": "r²SCAN", "program": "dft", "known_error": "On alloys and other crystals with few anions or none in our tests, it missed measured formation enthalpies by 0.05 eV per atom and volumes by 1.5% on average. Its competing phases and elements may have used any of our builds. Put on one zero, their energies agreed within 0.13 meV per atom in nine of ten, but about one magnetic run in fifty ended in another state."}, "notes": ["A learned potential took the relaxation's first steps, and DFT finished it. No distortion of lower symmetry was looked for, except any that an order of spins or orbitals brings, so the crystal may be unstable against one.", "The hull is built from a list of measured and predicted phases of these elements, in the same method. Most of those were relaxed by a learned potential and then loosely by DFT, which in a few left the potential's cell as it was.", "In our tests the cohesive energies of 22 transition metals missed by 0.4 eV per atom on average, and a compound carries its elements' errors in proportion.", "The states at the Fermi level are averaged over about 0.1 eV.", "A label such as Cu1 counts that element's sites, in the structure's order.", "The formation energy is relative to fcc Pd (ferromagnetic in r²SCAN, unlike the real metal; the moments lower that metal by about 10 meV per Pd atom), fcc Cu and diamond Ge.", "Our list of phases has no other structure of this formula, so none was compared."], "structure": {"cell": {"a": 5.288, "b": 10.54, "c": 3.679}, "sites": [["Pd", "2a", 0, 0, 0], ["Cu", "2c", 0, 0.5, 0], ["Cu", "4g", 0.0077, 0.2538, 0], ["Cu", "4h", 0.2368, 0.6315, 0.5], ["Ge", "4h", 0.2488, 0.876, 0.5]], "relaxed_in": "r²SCAN", "before_relaxation": {"source": "a calculated one from the Alexandria database", "space_group": "Pbam", "cell": {"a": 5.332, "b": 10.495, "c": 3.806}, "sites": [["Pd", "2a", 0, 0, 0], ["Cu", "2c", 0, 0.5, 0], ["Cu", "4g", 0.0072, 0.255, 0], ["Cu", "4h", 0.2379, 0.631, 0.5], ["Ge", "4h", 0.2481, 0.877, 0.5]]}}, "values": {"formation_energy_eV_per_atom": -0.043, "energy_above_hull_meV_per_atom": 61, "cohesive_energy_eV_per_atom": 3.96, "band_gap_eV": 0.0, "states_at_fermi_level_per_eV_per_atom": 0.33, "unenhanced_sommerfeld_coefficient_mJ_per_K2_per_mol_of_atoms": 0.77, "density_g_per_cm3": 9.22, "volume_Å3_per_atom": 12.82, "magnetic_order": "none", "dimensions_of_bonding": 3, "is_polar": false, "nearest_neighbours_Å": {"Cu–Cu": 2.55, "Cu–Ge": 2.58, "Pd–Ge": 2.61}, "neighbours": {"Pd": "4 Ge at 2.61 Å and 8 Cu (2 at 2.64, 2 at 2.68 and 4 at 2.69 Å) [cuboctahedron]", "Cu1": "6 Cu (2 at 2.59 and 4 at 2.62 Å), 4 Ge at 2.62 Å and 2 Pd at 2.64 Å [cuboctahedron]", "Cu2": "7 Cu at 2.55 to 2.65 Å, 4 Ge (2 at 2.59 and 2 at 2.66 Å) and 1 Pd at 2.68 Å [cuboctahedron]", "Cu3": "6 Cu (2 at 2.55 and 4 at 2.62 Å), 4 Ge (2 at 2.58, 1 at 2.69 and 1 at 2.71 Å) and 2 Pd at 2.69 Å [cuboctahedron]", "Ge": "10 Cu at 2.58 to 2.71 Å and 2 Pd at 2.61 Å [cuboctahedron]"}, "shortest_distances_of_other_pairs_Å": {"Pd–Pd": 3.68, "Ge–Ge": 3.68}, "lowest_mixture_of_other_formulas": [{"formula": "Cu", "share_of_atoms": 0.625}, {"formula": "PdGe", "space_group": "Pnma", "share_of_atoms": 0.25, "formation_energy_eV_per_atom": -0.418, "structure_is_from": "the Materials Project"}, {"formula": "Ge", "share_of_atoms": 0.125}], "energy_above_that_mixture_meV_per_atom": 61}, "notes_on_the_results": {"notes": ["No lower state came from starting with parallel or opposed spins."]}, "run_times": {"relaxation_and_ground_state": ["The learned potential PET-MAD, first guess at the structure, which DFT may not use (16 atoms): 21 s on 4 vCPUs (AMD EPYC).", "r²SCAN single point, 4 runs (16 atoms): from 16 s (180 k-points, light settings) to 30 s (192 k-points, light settings) on 4 vCPUs (Intel Xeon), summing to 92 s.", "r²SCAN single point, 9 runs: from 16 s (16 atoms, 180 k-points, spin-polarised, light settings) to 84 s (32 atoms, 90 k-points, spin-polarised, light settings) on 16 vCPUs (Intel Xeon), summing to 5.7 min.", "r²SCAN relaxation, 2 runs (16 atoms, 4 steps): 20 s (180 k-points) and 29 s (420 k-points) on 16 vCPUs (Intel Xeon).", "r²SCAN single point with band energies (16 atoms, 216 k-points, bands at 203 k-points): 26 s on 16 vCPUs (Intel Xeon).", "Together these used 2.0 vCPU-hours."]}}